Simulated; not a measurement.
{"formula": "K2S3O6", "space_group": "Pnma", "property": "band gap under pressure", "method": {"name": "r²SCAN, from cells of slightly less and more volume with the shape and atoms relaxed, at 0 K", "program": "dft", "known_error": "In our tests of r²SCAN on nine mostly stiff crystals without moments, the gap's dE/d ln V was on average 1.0 eV from the measured one and its dE/dP 7 meV per GPa, though a soft crystal's error per GPa can be many times that."}, "notes": ["The remaining notes are on the crystal's structure and ground state.", "The gap in r²SCAN is typically 20 to 30% too narrow, by our tests."], "caution": "Some of these results are doubtful; see the notes after them.", "values": {"gap_slope_with_pressure_meV_per_GPa": -36.1, "gap_slope_with_log_volume_eV": 0.64, "least_direct_gap_slope_with_log_volume_eV": 0.64, "hydrostatic_bulk_modulus_GPa": 17.7}, "structure": {"cell": {"a": 9.819, "b": 5.726, "c": 13.688}, "sites": [["K", "4c", 0.1322, 0.25, 0.0906], ["K", "4c", 0.1766, 0.25, 0.7607], ["S", "4c", 0.0313, 0.25, 0.3216], ["S", "4c", 0.0929, 0.25, 0.4699], ["S", "4c", 0.3053, 0.25, 0.4697], ["O", "4c", 0.3255, 0.25, 0.5757], ["O", "4c", 0.3838, 0.25, 0.1651], ["O", "8d", 0.0828, 0.0375, 0.2761], ["O", "8d", 0.1445, 0.5381, 0.9227]], "relaxed_in": "r²SCAN", "starting_structure": "a measured one from the Crystallography Open Database"}, "ground_state": {"method": "r²SCAN", "program": "dft", "energy_above_hull_meV_per_atom": 41, "band_gap_eV": 4.05, "magnetic_order": "none"}, "notes_on_the_results": {"notes": ["With 2% less and more volume (steps of 0.02 in ln V), and the shape and atoms relaxed, the pressure changes by +0.38 and −0.33 GPa, which is a bulk modulus of 17.7 GPa. Each 1% of volume changes a by 0.15%, b by 0.25% and c by 0.59%.", "The r²SCAN gap changes by −11 meV when squeezed and by +14 meV when stretched, so dE/d ln V is 0.64 eV and dE/dP is −36.1 meV per GPa.", "The gap stays direct, so the least direct gap has nearly the same slope.", "A slope of under 1 eV in the volume is within the method's error, so even its sign is unsure.", "The remaining notes are on the crystal's structure and ground state.", "The crystal's relaxation moved far from the starting structure."]}, "run_times": {"this_property": ["r²SCAN relaxation in a fixed cell, 8 runs (44 atoms, 60 k-points): from 20 s (2 steps) to 1.7 min (8 steps) on 16 vCPUs, summing to 6.3 min.", "r²SCAN single point with band energies, 3 runs (44 atoms, bands at 68 k-points): from 24 s to 33 s (both of those: 16 k-points) on 16 vCPUs (AMD EPYC), summing to 82 s.", "Together these used 2.1 vCPU-hours."]}}